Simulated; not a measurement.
{"formula": "Cu2AgZn6", "space_group": "C2/m", "property": "orbital make-up of the electronic states", "method": {"name": "r²SCAN, with Löwdin's projections of the states", "program": "our DFT code", "known_error": "In our tests on 61 crystals, our DFT code and VASP agreed within 0.05 eV on a centre and 1 point on a share nine times in ten, but another choice of orbitals often changes a share by 10 to 60% of itself, and typically moves a centre by 0.1 eV, or by 0.3 for an early metal's d and 0.7 for a metal's p."}, "notes": ["Our DFT code projects the states on free atoms' orbitals, made orthogonal by Löwdin's method, and our own script averages over energy, so counts and shares are approximate.", "A shell's centre is the mean energy of the middle 80% of its filled states, over all its element's atoms, and its marks are the means around their 10% and 90% points. Its count includes its share of the bonds, so a formally empty shell has one too.", "In our tests against measurement (in arXiv:1505.05245 and arXiv:2007.11150), r²SCAN put the d states of Zn and Cd 1.6 to 3.2 eV too high.", "Energies are from the Fermi level, and states are counted down to −12 eV, or −17 for Zn 3d. A shell may have gaps between its marks, so its centre is a mean and needn't be a level. Weight in a distant band can pull a mark far out, and the centre too.", "Densities of states are of both spins, and are converged to about 5%, except beside narrow peaks and in dips. Those at the Fermi level are averaged over about 0.1 eV, so beside a steep edge they take in its tail."], "caution": "Some of these results are doubtful; see the notes after them.", "values": {"filled_shells": {"Cu 3d": {"electrons_per_atom": 9.8, "centre_eV": -3.46, "lower_mark_eV": -4.6, "upper_mark_eV": -2.7}, "Ag 4d": {"electrons_per_atom": 9.9, "centre_eV": -5.4, "lower_mark_eV": -6.6, "upper_mark_eV": -4.0}, "Zn 3d": {"electrons_per_atom": 10.0, "centre_eV": -8.02, "lower_mark_eV": -8.6, "upper_mark_eV": -7.4}}, "states_at_the_fermi_level_per_eV_per_atom": 0.18, "mean_states_per_eV_per_atom_in_ranges_from_the_fermi_level": {"−1.5 to 0 eV": 0.24, "−0.3 to 0 eV": 0.19, "0 to 0.3 eV": 0.17, "0 to 1.5 eV": 0.2}, "shares_at_the_fermi_level_percent": {"Cu 3d": 5, "Ag 4d": 2, "Zn 3d": 2, "the rest": 91}, "states_at_the_fermi_level_per_eV_per_atom_of_its_element": {"Cu 3d": 0.045, "Ag 4d": 0.029, "Zn 3d": 0.004}}, "structure": {"cell": {"a": 9.544, "b": 2.985, "c": 9.038, "beta": 107.37}, "sites": [["Cu", "4i", 0.3217, 0, 0.7532], ["Ag", "2a", 0, 0, 0], ["Zn", "4i", 0.0017, 0, 0.6805], ["Zn", "4i", 0.3159, 0, 0.1156], ["Zn", "4i", 0.3421, 0, 0.4522]], "relaxed_in": "r²SCAN", "starting_structure": "a calculated one from the Alexandria database"}, "ground_state": {"method": "r²SCAN", "program": "our DFT code", "energy_above_hull_meV_per_atom": 59, "magnetic_order": "none"}, "notes_on_the_results": {"notes": ["Within 1.5 eV of the Fermi level the density of states, per eV and atom and averaged over about 0.1 eV, is highest (0.29) at the upper end of that range. Within 1.5 eV of the Fermi level it is lowest (0.17) at +0.15 eV.", "The rest of the states lies in shells that aren't named, such as most elements' outer s, or in no orbital, as between the atoms. At the Fermi level it is so large that the named shells are a poor description. Most metals' empty p shells aren't projected on, so their neighbours' counts and shares take in part of that weight.", "The remaining notes are on the crystal's structure and ground state.", "The crystal's relaxation moved far from the starting structure."]}, "run_times": {"this_property": ["Our DFT code, r²SCAN single point with density of states (9 atoms, 13×13×13 k-mesh, 24×24×24 k-mesh for the density of states): 1.9 min on 16 vCPUs (AMD EPYC)."]}}